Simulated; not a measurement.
{"formula": "BaCaAs2", "space_group": "P-6m2", "property": "piezoelectric response", "method": {"name": "r²SCAN+rVV10, from the Berry phases and stresses of strained cells, the Born charges and the vibrations at Γ, at 0 K, with the response to a field in r²SCAN", "program": "dft", "known_error": "In our tests of r²SCAN on three crystals like wurtzite, d₃₃ was 2 to 20% from the measured one, and a soft crystal's coefficients, or those whose electrons' and atoms' parts largely cancel, can be much further off."}, "notes": ["The coefficients are the independent ones of one domain, in Voigt's notation, with x along a and y in the plane of a and b. e is for a held strain, and d for a free crystal. Both change sign in the inverted crystal."], "caution": "Some of these results are doubtful; see the notes after them.", "values": {"largest_longitudinal_e_C_per_m2": 0.06, "largest_longitudinal_d_pC_per_N": 1.4, "largest_shear_d_pC_per_N": 2.8, "size_of_hydrostatic_d_pC_per_N": 0.0, "largest_longitudinal_g_mV_m_per_N": 15.6, "largest_thickness_coupling_k2_percent": 0.1, "largest_shear_thickness_coupling_k2_percent": 0.2, "largest_clamped_film_e31f_C_per_m2": 0.09, "largest_harvesting_figure_GPa": 0.09, "e_C_per_m2": {"e22": -0.06}, "d_pC_per_N": {"d22": -1.4}, "elastic_constants_GPa": {"C11": 77.7, "C12": 34.0, "C13": 22.9, "C33": 82.7, "C44": 29.2}}, "structure": {"cell": {"a": 4.751, "c": 6.362}, "sites": [["Ba", "1a", 0, 0, 0], ["Ca", "1d", "1/3", "2/3", 0.5], ["As", "2i", "2/3", "1/3", 0.3019]], "relaxed_in": "r²SCAN+rVV10", "starting_structure": "a calculated one from the Open Quantum Materials Database"}, "ground_state": {"method": "r²SCAN+rVV10", "program": "dft", "energy_above_hull_meV_per_atom": 2, "magnetic_order": "none"}, "notes_on_the_results": {"notes": ["The longitudinal e is largest in size along the lattice's [1 −1 0], at −0.06 C/m². Of that, −0.04 comes from the electrons with the atoms held, and −0.02 from the atoms' shifts.", "A plate's most nearly longitudinal thickness vibration has a coupling k² of up to 0.1%, with the plate's normal along the lattice's [1 −1 0]. Along it, the static permittivity with the cell held is 10.3, and the stiffness against stretching is 78 GPa. A shear thickness vibration's k² is up to 0.2%, with the normal along a. Its motion is along (x, y, z) = (0.00, 1.00, 0.00), with an e of 0.06 C/m² in size and a stiffness at zero field of 21.9 GPa. The static permittivity along that normal is 10.3.", "In a film that its substrate holds in the plane, the transverse coefficient e₃₁,f, which is the charge on its faces for a stretch in the plane, is up to 0.09 C/m² in size, with the film's normal along the lattice's [1 −1 0]. With that normal, e₃₁,f is +0.09 C/m² for a stretch along (x, y, z) = (0.50, 0.87, 0.00), against +0.02 for one across that. Of the +0.09, +0.06 comes from the electrons with the atoms held, and +0.03 from the atoms' shifts. The harvesting figure e₃₁,f²/ε is up to 0.09 GPa, with the normal along the lattice's [1 −1 0], where the film's relative permittivity is 10.3.", "In size, the largest longitudinal d is 1.4 pC/N, along the lattice's [1 −1 0]. The largest voltage coefficient g of a plate with electrodes on its faces, which is d over the free crystal's permittivity, both along its normal, is 15.6 mV m/N, along the lattice's [1 −1 0]. The largest shear coefficient of any cut is 2.8 pC/N in size, with the field along a, and the shear in a plane that contains the field. The crystal isn't polar, so an equal pressure on all sides gives no polarisation.", "No total e here reaches 0.1 C/m², and two programs' values can differ by 0.02 C/m², so e and the figures that follow from it are rough.", "The remaining notes are on the crystal's structure and ground state.", "In r²SCAN+rVV10, a gap as narrow as this crystal's is often half the real one, or less."]}, "run_times": {"this_property": ["r²SCAN+rVV10 finite-difference Γ-point phonons with their ground state (4 atoms, 384 k-points): 29 s on 16 vCPUs (AMD EPYC).", "r²SCAN DFPT permittivity and Born charges with their ground state (4 atoms, 384 k-points, 968-point k-mesh for the density and further k-points of its own for the field's response): 56 s on 4 vCPUs (AMD EPYC).", "r²SCAN+rVV10 single point with Berry-phase polarisation, 5 runs (4 atoms, 700 k-points): 17 to 36 s each on 4 vCPUs (AMD EPYC), summing to 1.9 min.", "Together these used 19 vCPU-minutes."]}}